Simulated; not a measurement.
{"material": "amorphous SnO₂", "defect": "Nb in place of Sn", "method": "These results are calculated by density functional theory, in the hybrid HSE06 unless a key names another functional. The film is modelled by 6 periodic cells, with no surface, which were chosen from 8 for a low energy and a wide gap. First the learned potential PET-MAD-S 1.6 quenched them from the melt at about 60 K/ps, with springs to keep hot anions from pairing. r²SCAN then aged each by keeping whichever of over 100 local disturbances lowered it, and r²SCAN+rVV10 relaxed it to zero stress. Plain r²SCAN then relaxed its atoms once more. Each site is a random Sn atom of a cell. The film only relaxes about the defect, and isn't melted or annealed with it, so an impurity that was there during growth may be bonded otherwise. Our plane-wave PAW DFT code relaxed each charge at fixed volume and spin, first in r²SCAN (500 eV) from distorted starts and from the neighbouring charges' structures, and then in HSE06 (450 eV) from the best of those, at the k-point (¼, ¼, ¼), with Γ too for the band edges. Spin–orbit coupling and zero-point motion are left out. Charged cells have Kumagai and Oba's correction, and vertical levels that of Gake et al., both in our own code, with the film's dielectric constants from perturbation theory in r²SCAN, at Γ in one to three of its cells.", "known_error": "In our tests, mostly on vacancies, H and main-group guests in oxides and nitrides, a site's thermodynamic level in HSE06 moved by 0.05 eV in VASP at the same structures (root mean square), by 0.2 in a cell four times as large, and by 0.2 with 60% more starts, which moved a mean of six sites by 0.1. Most hardly moved, and a few by 1 eV or more. Those starts moved HSE06's vertical levels by 0.4 eV, and formation energies in both HSE06 and r²SCAN by 0.2, apart from two sites in Si₃N₄. Where we compared them, HSE06's gaps of such cells lay from about 1.5 eV under measured ones (SiO₂ and AlN) to about 1 over (Nb₂O₅), so whether a level near an edge is in a real film's gap isn't settled.", "check_against_measurements": "In HSE06, eleven vertical levels in amorphous oxides were 0.9 eV from measured absorption, photoemission and detrapping energies (root mean square), which misses our bar of 0.6, though an absorption also has the attraction that these leave out. The error in a change was 1.2 eV, against 2.1 for predicting none. HSE06's thermodynamic levels in two silicate glasses failed against redox potentials in melts: under 80% of pairs were in order, and changes were worse than predicting none. A melt compensates each charge and these cells don't, and the errors follow the defect's charge, by about 1 eV for each unit.", "definitions": "A level is the Fermi level at which two relaxed charges are equal in energy, whatever barrier lies between them. A vertical level keeps the atoms of its first charge, and has no attraction between electron and hole. Each method's edges are its own highest filled and lowest empty levels of the same cell with nothing added. They can be tail states, and they and the film's own traps can lie on the miscoordinated atoms that a fast quench leaves. U is the level at which a charge gains an electron less that at which it loses one. It is given only at sites where every carrier is on or beside the defect, and the spin on the Nb changes in both steps with no bond between anions made or broken, so its mean needn't be the difference of the mean levels. A carrier counts as spread if under about half of it lies in a sphere of 15 atoms' volume. So small a cell can't hold a shallow, hydrogen-like state. A state with no unpaired electron is spin-restricted. Each method has its own state of each charge, which is the lowest that it found, except that one with a spread carrier has to be 0.7 eV lower to count, and one with a carrier trapped elsewhere 0.5 eV. Charges that weren't tried can be lower, as the film itself can trap further carriers. A bond is any contact within 0.45 Å of the covalent radii's sum that no third atom bridges at over 80°. Formation energies have the Fermi level at the method's own valence edge, and exchange atoms with bcc Nb and grey Sn. They leave out what the glass itself gained, where undoing the defect shows a gain. If the Nb held all the change, its formal valence would be the charge plus 4. An atom's spin or share is that in its Voronoi cell.", "charges_tried": ["+1", "0", "−1"], "site": "2 of 6", "place_angstrom": [9.27, 7.87, 9.33], "bonds_of_the_Sn_that_was_there_in_r2scan": "O at 2.03, O at 2.07, O at 2.07, O at 2.11, O at 2.13, O at 2.13, O at 2.19 Å", "the_host_cells_atoms_by_number_of_bonds_in_r2scan": {"O": {"2": 4, "3": 56, "4": 10}, "Sn": {"5": 3, "6": 23, "7": 9}}, "structure_before_relaxing_made_from_the_r2scan_host": {"lattice_angstrom": [[10.684, 0.079, 0.091], [0.08, 10.885, -0.534], [0.09, -0.547, 10.943]], "positions_angstrom": {"O1": [8.54, 5.95, 9.54], "O2": [9.64, 9.65, 10.54], "O3": [2.0, 9.59, 6.61], "O4": [3.53, 5.63, 8.74], "O5": [5.87, 1.41, 10.62], "O6": [6.85, 0.11, 1.26], "O7": [3.87, 0.98, 1.04], "O8": [8.91, 6.04, 1.43], "O9": [4.25, 3.49, 10.02], "O10": [4.95, 7.93, 4.09], "O11": [1.84, 1.67, 6.07], "O12": [7.99, 8.51, 0.15], "O13": [8.83, 10.23, 6.67], "O14": [2.06, 0.23, 3.37], "O15": [10.3, 2.63, 3.07], "O16": [9.16, 7.64, 7.23], "O17": [1.13, 5.46, -0.35], "O18": [10.37, 3.08, 8.44], "O19": [6.33, 6.54, 7.89], "O20": [7.32, 1.77, 6.34], "O21": [7.61, 7.57, 5.33], "O22": [5.47, 6.43, 10.62], "O23": [8.42, 0.75, 9.79], "O24": [5.09, 8.65, 7.17], "O25": [8.56, 5.65, 3.9], "O26": [0.25, 7.4, 5.25], "O27": [2.28, 2.73, 3.47], "O28": [2.45, 8.67, 4.12], "O29": [8.01, 2.98, 4.08], "O30": [2.71, 10.86, 9.08], "O31": [10.23, 0.19, 2.75], "O32": [5.16, 9.18, 9.87], "O33": [7.83, -0.03, 3.62], "O34": [2.99, 7.88, 9.74], "O35": [8.17, 4.74, 6.55], "O36": [3.17, 7.04, 6.53], "O37": [9.96, 8.47, 2.33], "O38": [4.56, 3.54, 1.83], "O39": [2.04, 3.08, 0.85], "O40": [3.33, 5.92, 1.43], "O41": [6.21, 5.95, 1.94], "O42": [7.56, 8.81, 8.74], "O43": [4.84, 2.38, 5.44], "O44": [2.49, 4.12, 6.51], "O45": [5.7, 3.92, 7.39], "O46": [1.6, 10.46, 0.39], "O47": [0.34, 8.66, 8.39], "O48": [0.48, 5.07, 2.32], "O49": [5.03, 0.73, 3.43], "O50": [10.56, 10.27, 4.71], "O51": [9.55, 3.29, 11.33], "O52": [2.69, 5.81, 3.93], "O53": [1.7, 7.96, 1.78], "O54": [6.39, -0.06, 8.2], "O55": [0.21, 0.35, 8.24], "O56": [5.79, 5.1, 4.61], "O57": [9.85, 1.99, 6.09], "O58": [2.15, 2.53, 8.98], "O59": [0.2, 1.68, 0.08], "O60": [10.86, 7.25, 10.48], "O61": [7.4, 2.97, 1.64], "O62": [6.3, 10.06, 5.16], "O63": [7.15, 8.34, 2.58], "O64": [0.75, 5.83, 7.62], "O65": [4.14, 1.62, 8.04], "O66": [10.81, 4.8, 5.43], "O67": [3.81, -0.05, 5.98], "O68": [7.86, 2.95, 8.66], "O69": [4.33, 9.07, 1.82], "O70": [6.73, 4.84, -0.43], "Sn71": [3.39, 7.47, 2.79], "Sn72": [6.72, -0.47, 10.16], "Sn73": [9.26, 6.26, 5.73], "Sn74": [3.28, 1.38, 4.55], "Sn75": [2.43, 4.4, 2.45], "Sn76": [11.27, 3.11, 10.31], "Sn77": [6.7, 6.65, 3.78], "Sn78": [5.98, 9.79, 3.19], "Sn79": [-0.05, 9.17, 6.4], "Sn80": [3.5, 9.87, 0.16], "Sn81": [9.11, 4.2, 2.53], "Sn82": [7.84, 2.51, 10.61], "Sn83": [1.68, 6.39, 9.24], "Sn84": [3.55, 2.18, -0.57], "Sn85": [7.34, 6.72, 0.41], "Sn86": [6.68, 3.61, 5.5], "Sn87": [8.7, 9.86, 1.45], "Sn88": [0.61, 3.25, 6.6], "Sn89": [1.08, 1.45, 1.98], "Sn90": [4.81, 7.34, 8.83], "Sn91": [10.78, 6.82, 1.3], "Sn92": [2.24, 0.61, 7.71], "Sn93": [4.94, 5.12, 0.56], "Sn94": [7.27, 4.88, 8.37], "Sn95": [0.85, 9.46, 3.05], "Sn96": [3.68, 8.76, 5.74], "Sn97": [0.62, 10.27, 9.58], "Sn98": [3.81, 3.76, 8.0], "Sn99": [8.89, 1.33, 7.81], "Sn100": [5.7, 1.81, 1.82], "Sn101": [1.74, 5.98, 5.78], "Sn102": [5.56, 0.88, 6.69], "Sn103": [7.16, 8.94, 6.75], "Sn104": [9.19, 1.29, 4.32], "Nb105": [9.27, 7.87, 9.33]}}, "gap_in_hse06_ev": 2.18, "gap_in_r2scan_ev": 1.09, "levels": [{"charges": "+1/0", "above_valence_edge_in_hse06_ev": null, "below_conduction_edge_in_hse06_ev": null, "notes_on_hse06": ["Here there is no value, as a carrier is spread over the cell at charge 0."]}, {"charges": "0/−1", "above_valence_edge_in_hse06_ev": null, "below_conduction_edge_in_hse06_ev": null, "notes_on_hse06": ["Here there is no value, as a carrier is spread over the cell at charge 0 and −1."]}], "states_in_hse06": [{"charge": "+1", "unpaired_electrons": 0, "lowest_of_the_charges_tried_at_fermi_levels": "throughout the gap", "formation_energy_in_r2scan_ev": -6.16, "correction_included_in_hse06_ev": 0.13, "bonds_of_the_added_Nb": "O at 1.89, O at 1.99, O at 1.99, O at 2.04, O at 2.08, O at 2.09, O at 2.15 Å", "unpaired_electrons_tried_in_either_method": [0], "starts": {"HSE06": 1, "r²SCAN": 6}, "largest_force_ev_per_angstrom": 0.033, "relaxed_positions_of_atoms_that_moved_over_0.15_angstrom": {"O16": [9.07, 7.38, 7.46], "O26": [0.17, 7.45, 5.42], "Sn79": [0.03, 9.31, 6.36]}}, {"charge": "0", "unpaired_electrons": 1, "carriers": "some spread over the cell", "bonds_of_the_added_Nb": "O at 1.88, O at 1.99, O at 1.99, O at 2.04, O at 2.08, O at 2.09, O at 2.15 Å", "atoms_with_most_spin": [{"atom": "Sn104", "spin": 0.03, "from_the_added_atom_angstrom": 6.6, "bonds": "O at 2.03, O at 2.03, O at 2.07, O at 2.13, O at 2.20, O at 2.44 Å"}], "unpaired_electrons_tried_in_either_method": [1], "starts": {"HSE06": 2, "r²SCAN": 8}, "largest_force_ev_per_angstrom": 0.014, "relaxed_positions_of_atoms_that_moved_over_0.15_angstrom": {"O16": [9.08, 7.35, 7.47], "O26": [0.17, 7.44, 5.41], "Sn79": [0.03, 9.31, 6.36]}}, {"charge": "−1", "unpaired_electrons": 0, "carriers": "some spread over the cell", "bonds_of_the_added_Nb": "O at 1.89, O at 1.98, O at 1.98, O at 2.04, O at 2.08, O at 2.09, O at 2.14 Å", "other_minima": [{"uncorrected_energy_over_this_in_hse06_ev": 0.86, "unpaired_electrons": 2}], "unpaired_electrons_tried_in_either_method": [0, 2], "starts": {"HSE06": 4, "r²SCAN": 11}, "largest_force_ev_per_angstrom": 0.038, "relaxed_positions_of_atoms_that_moved_over_0.15_angstrom": {"O16": [9.07, 7.36, 7.46], "O26": [0.17, 7.43, 5.4], "Sn79": [0.02, 9.3, 6.36]}}]}